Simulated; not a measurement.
{"formula": "Mg3Rh2Cu", "space_group": "Cmmm", "property": "optical response and colour of a metal", "method": {"name": "r²SCAN", "program": "dft", "known_error": "In our tests on 21 metals, its reflectance near 633 nm missed the measured one by 4 percentage points in the median, but by 19 to 28 in copper, TiN and AuAl₂, and in an earlier test by 38 in VN."}, "notes": ["The spectrum is that of independent particles, without local fields or spin–orbit coupling. The free electrons' damping isn't calculated, but taken as 0.1 eV. The transitions between bands are smeared by 0.1 eV, and their lifetimes, which would smooth peaks and dips, are left out.", "A reflectance is a flat surface's at normal incidence, and the colour is that of its mirror reflection in daylight. They and ε are means over polarisations. The film is free-standing and has that mean ε, and the sunlight is AM1.5G. The sphere is far smaller than the wavelength, and a value for a range is a mean over photon energy.", "The lowest plasmon is taken as the first energy at which ε₁ rises through zero with an ε₂ under 2, or under 5 if that zero is sharp. The strongest peak of energy loss can lie far higher. Over 8 eV ε₁ often grazes zero, so the plasmon can be many eV wide, and another zero could have counted. Its energy hasn't been tested against measurement."], "values": {"unscreened_plasma_energy_of_free_electrons_eV": 4.93, "least_unscreened_plasma_energy_over_polarisations_eV": 3.99, "polarisation_of_plasmon_and_onset": "along b", "lowest_plasmon_eV": 14.87, "interband_onset_eV": null, "reflectance_percent": {"450 nm": 53, "550 nm": 61, "633 nm": 63, "650 nm": 64}, "permittivity_at_633_nm": {"ε1": -8.1, "ε2": 16}, "interband_ε2": {"0.5 eV": 40, "0.75 eV": 47, "1 eV": 40, "1.25 eV": 32, "1.5 eV": 24, "2 eV": 16, "3 eV": 9.1, "5 eV": 4.9}, "plasmonic_quality_−ε1/ε2_at_633_nm": 0.49, "colour_CIELAB": {"L*": 82, "a*": -1, "b*": 7, "C*": 7}, "sunlight_absorbed_by_an_opaque_piece_percent": 36, "daylight_through_a_10_nm_film_percent": 28, "width_of_hyperbolic_range_eV": 0.0, "absorption_of_a_small_sphere_in_water_um2_per_um3": {"400 to 700 nm": 22, "700 to 1350 nm": 4.5}, "mean_interband_ε2_from_800_to_2500_nm": 37}, "structure": {"cell": {"a": 4.292, "b": 12.923, "c": 3.197}, "sites": [["Mg", "2a", 0, 0, 0], ["Mg", "4i", 0, 0.3279, 0], ["Rh", "4j", 0, 0.1596, 0.5], ["Cu", "2c", 0.5, 0, 0.5]], "relaxed_in": "r²SCAN", "starting_structure": "a calculated one from the Alexandria database"}, "ground_state": {"method": "r²SCAN", "program": "dft", "energy_above_hull_meV_per_atom": 0, "magnetic_order": "none"}, "notes_on_the_results": {"notes": ["The free electrons' plasma energy is 4.93 eV (5.3 along a, 5.4 along b and 4.0 along c). The plasmon is given for light polarised along b, where the crystal conducts best. That polarisation's ε₁ first rises through zero at 6.88 eV, but with an ε₂ of 2.4 that is too damped to count as a plasmon. With such a loss a zero counts only if its width is under a fifth of its energy, and this one's width is 4.42 eV. The lowest zero that is sharp, or has little loss, is the plasmon at 14.87 eV.", "Up to 8 eV, the mean ε₂ of the transitions between bands has a local peak of 47 at 0.8 eV. For light polarised along b, the ε₂ of the transitions between bands is already over 1 at 0.3 eV, the lowest energy that is looked at, so no onset is given. A clear window, in which it stays under 1 just above the plasmon, is looked for only where the plasmon lies under 5 eV.", "At 633 nm, by axis, ε is −10 + 15i along a, −11 + 15i along b and −3.1 + 20i along c. Depending on the polarisation, it reflects 65% along a, 67% along b and 57% along c, a contrast of 10 points.", "The absorption of a small sphere of it in water has no strong, clear peak between 0.5 and 5 eV, but rises to 109 μm² per μm³ by 5 eV. The sphere's plasmon needs ε₁ near −3.5 and a small ε₂.", "From 1.08 eV to 1.22 eV, ε₁ is negative for one polarisation and positive for another, and that is the widest of several such stretches. But to count as hyperbolic it has to be larger in size than ε₂ in both, and no such range is 0.05 eV wide. Within that stretch it comes nearest at 1.16 eV, where ε is −20 + 39i along a, −21 + 35i along b and 0.97 + 34i along c."]}, "run_times": {"this_property": ["r²SCAN single point with independent-particle optics (6 atoms, 640 k-points, 38 empty bands): 22 min on 4 vCPUs (AMD EPYC)."]}}